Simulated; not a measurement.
{"material": "amorphous SiO₂/largely crystalline HfO₂ with an oxide layer of 50% La and 50% U", "family": "dipole layers between amorphous silica and largely crystalline hafnia", "design": {"dopant": "U", "codopant": "La", "share": 50}, "added_cations_1e14_per_cm2": {"La": 3.63, "U": 3.63}, "method": "Learned potentials made this structure. NEP89 quenched the two films, and PET-MAD relaxed them, and then, with every mass set to 25 u, melted the middle of the stack at 5000 K, held it at 3200 K for 4.5 ps, cooled it to 1400 K in 9 ps and then to 100 K, and relaxed it. r²SCAN at 500 eV (PAW, Γ point, dipole correction) then relaxed it for up to 12 steps, towards 0.12 eV/Å. Atoms tagged 0 stayed where the potentials put them, and those tagged 2 moved as one body. The undoped stacks' and crystalline oxides' values were calculated beforehand in the DFT code, with the same PAW files. A threshold shift is the vacuum step of a blank, which is the same stack with a layer of HfO₂, less this stack's.", "check_against_measurements": "This method missed its check: for six elements, differences between mean shifts were 0.32 V off, where 0.25 was allowed and predicting no change gives 0.44. That supports a large change's direction, and not its size. The other quantities are unchecked. No measured shift was compared for U.", "limits": "There is no silicon channel, gate metal or fixed charge, and the layer was put at the interface by hand. The potentials have no explicit long-range electrostatics. PET-MAD's energies favour large dipoles more than r²SCAN's do, so it probably exaggerates differences between layers. The slab's free faces can set its gap. The melt's height is fixed by an assumed volume for each oxide, which the added thickness mostly repeats.", "note": "This is one small glass. Its step scatters from glass to glass by 0.6 to 1.2 V, depending on the layer, so only the mean of many is a prediction. A state's shares are as the DFT code divides it among the atoms, and another division would give other shares.", "zero_of_the_shifts": "The blank only adds HfO₂ to HfO₂, which should shift nothing, yet its vacuum step lies 0.26 ± 0.05 V from that of the stack with no layer, for an unknown cause. So the zero of these shifts is unsure by about that much, and those from the blank were mostly more negative than the measured ones.", "threshold_shift_of_all_cells_V": {"mean": -0.339, "standard_error": 0.064, "cells": 125, "mean_from_the_stack_with_no_layer": -0.081}, "r2SCAN": {"vacuum_step_hafnia_less_silica_eV": -0.687, "slab_gap_eV": 1.684, "highest_filled_state_shares": {"O": 0.92, "Si": 0.02, "Hf": 0.0, "U": 0.03, "La": 0.03}, "lowest_empty_state_shares": {"O": 0.08, "Si": 0.0, "Hf": 0.0, "U": 0.92, "La": 0.0}, "threshold_shift_V": -0.806, "largest_force_left_eV_per_angstrom": 0.306, "dopants": {"La": {"effective_coordination_number": 5.4, "oxygen_bond_angstrom": 2.438, "share_of_its_oxygens_on_Si": 0.22, "share_of_its_oxygens_on_Hf": 0.43}, "U": {"effective_coordination_number": 4.48, "oxygen_bond_angstrom": 2.002, "share_of_its_oxygens_on_Si": 0.05, "share_of_its_oxygens_on_Hf": 0.47}}, "Si_O_Si_bridges": 44, "oxygens_on_one_Si": 8, "O_O_bonds": 0}, "HSE06_on_that_structure": {"vacuum_step_hafnia_less_silica_eV": -0.755, "slab_gap_eV": 3.227}, "structure_from_the_learned_potentials": {"cell_angstrom": [10.5, 10.5, 30.0], "elements": "O Si Si O O Si Si O O Si O O Si O O O O O Si O O O O O O O O O Si O O Si O O O Si Si O O O Si O O O Si O O Si O O Si Si Si O Si O O O O Si O O Si Si Si O Si Si O O O O Hf Hf O Hf Hf O O O Hf Hf O O O O O O O O O O Hf O O O Hf Hf Hf O O O O O O Hf O Hf O O O O O O O O O Hf Hf Hf O O O Hf O O O Hf O O Hf Hf Hf O O Hf O O Hf O O Hf O Hf O O U La O O La O O O U O O O O U O O La O La O O O O U", "tags": "10001011111010010011000010101010111011110000100001011100011010100010011012111211221212221212222112122111222112121122222121111112121121222211112211111111111111111111111111", "positions_angstrom": [[10.289, 0.174, 9.878], [2.773, 7.508, 6.046], [5.548, 6.995, 6.85], [3.584, 1.217, 7.791], [2.525, 2.231, 10.084], [3.217, 6.475, 8.556], [10.256, 5.03, 10.611], [5.767, 4.097, 12.651], [3.912, 0.689, 12.673], [4.495, 10.113, 11.583], [8.442, 2.396, 9.165], [2.497, 7.604, 7.645], [2.022, 3.174, 11.339], [8.548, 8.969, 5.888], [0.393, 4.509, 6.624], [0.035, 7.408, 14.516], [6.854, 7.806, 7.362], [10.115, 5.268, 8.988], [3.759, 1.439, 9.386], [3.864, 8.69, 11.868], [9.142, 8.653, 8.458], [6.147, 5.694, 6.088], [2.276, 0.732, 5.658], [8.913, 0.657, 7.425], [1.282, 4.477, 10.776], [10.33, 0.14, 5.281], [0.788, 9.922, 12.432], [8.212, 4.478, 7.332], [10.325, 9.658, 11.199], [4.796, 1.503, 5.508], [9.415, 3.681, 11.202], [2.027, 4.667, 6.578], [2.944, 6.896, 10.104], [7.62, 1.704, 11.589], [5.127, 2.24, 9.791], [0.05, 9.358, 8.879], [5.581, 3.77, 9.527], [3.061, 7.555, 20.672], [3.998, 0.001, 10.087], [1.874, 7.226, 12.624], [6.69, 4.342, 6.789], [7.545, 0.778, 5.165], [4.416, 7.71, 5.894], [2.776, 3.269, 6.168], [7.511, 0.075, 11.191], [5.593, 3.934, 7.931], [2.401, 5.958, 5.61], [9.656, 5.201, 7.44], [9.346, 6.672, 6.829], [6.02, 2.358, 20.474], [8.824, 0.057, 5.893], [4.469, 4.711, 11.918], [1.492, 6.696, 14.143], [0.468, 8.467, 10.211], [1.202, 10.078, 5.986], [2.55, 5.073, 8.066], [4.798, 6.534, 8.21], [9.755, 6.089, 11.668], [4.56, 4.743, 10.28], [6.364, 1.635, 5.922], [6.976, 4.04, 10.294], [6.475, 1.238, 7.504], [8.127, 2.962, 10.632], [3.366, 1.736, 6.275], [7.773, 1.135, 8.487], [0.888, 9.844, 7.576], [3.158, 7.254, 11.679], [8.456, 7.984, 7.154], [6.737, 3.186, 5.677], [4.22, 6.218, 12.347], [7.354, 0.04, 9.592], [1.851, 8.677, 5.392], [4.414, 9.007, 20.184], [4.522, 2.155, 24.41], [8.204, 7.188, 18.852], [7.955, 8.412, 20.551], [1.275, 3.555, 20.644], [2.771, 1.007, 24.834], [0.638, 1.751, 20.599], [5.765, 5.413, 16.904], [2.769, 10.073, 23.306], [6.275, 10.071, 23.304], [9.667, 9.742, 21.201], [4.522, 3.408, 22.828], [9.917, 1.553, 17.799], [6.274, 8.698, 24.774], [9.772, 8.698, 24.786], [8.033, 8.66, 22.823], [7.917, 6.75, 15.472], [2.77, 6.26, 24.835], [6.333, 9.937, 21.058], [4.522, 0.684, 23.019], [9.77, 4.818, 23.31], [8.022, 5.936, 23.015], [6.273, 1.006, 24.833], [4.38, 0.391, 16.481], [10.07, 0.514, 19.597], [4.522, 7.406, 24.406], [0.938, 2.944, 17.181], [1.014, 8.66, 22.823], [8.024, 3.41, 22.826], [0.553, 4.123, 18.835], [9.543, 5.792, 17.219], [6.216, 4.867, 21.242], [1.021, 0.687, 23.017], [2.769, 4.819, 23.313], [4.521, 5.933, 23.02], [7.745, 3.551, 20.724], [2.736, 4.91, 21.284], [6.274, 3.448, 24.781], [3.105, 10.291, 21.21], [8.024, 0.687, 23.014], [8.208, 9.796, 19.063], [5.821, 7.514, 20.352], [1.021, 3.409, 22.83], [2.768, 8.699, 24.774], [6.272, 6.258, 24.833], [8.024, 2.154, 24.408], [6.272, 4.82, 23.31], [1.966, 0.718, 13.249], [4.523, 8.658, 22.823], [4.734, 0.49, 19.303], [6.665, 0.817, 14.615], [4.205, 1.579, 20.942], [0.986, 9.617, 19.312], [9.674, 7.232, 20.906], [9.746, 4.492, 21.098], [8.024, 7.406, 24.406], [6.104, 10.111, 11.826], [9.768, 3.446, 24.784], [1.014, 8.208, 20.636], [4.49, 5.888, 20.651], [1.018, 7.407, 24.407], [0.96, 6.829, 19.111], [9.769, 6.254, 24.835], [9.772, 10.068, 23.308], [9.772, 1.003, 24.835], [1.02, 5.934, 23.019], [9.748, 5.819, 19.395], [10.287, 2.863, 15.55], [2.536, 4.11, 16.837], [6.825, 0.767, 19.342], [2.772, 3.449, 24.786], [1.021, 2.153, 24.412], [9.03, 0.08, 15.634], [3.057, 2.73, 19.977], [8.488, 1.84, 16.089], [4.331, 2.917, 17.546], [4.964, 2.913, 15.152], [3.301, 3.644, 12.232], [9.569, 8.353, 16.222], [7.912, 3.609, 16.497], [7.993, 4.564, 19.043], [3.807, 8.644, 18.248], [2.83, 10.025, 16.848], [2.275, 1.542, 17.596], [8.418, 1.767, 20.123], [4.202, 5.186, 18.904], [1.887, 0.406, 15.113], [6.018, 2.288, 13.668], [1.184, 2.292, 12.397], [6.837, 1.464, 17.505], [2.733, 6.396, 17.473], [7.864, 3.043, 14.037], [9.4, 5.109, 13.769], [1.051, 5.139, 14.043], [8.758, 9.695, 11.72], [1.344, 8.881, 16.881], [2.604, 7.03, 15.263], [7.563, 5.688, 17.159]]}, "structure_after_r2SCAN": {"cell_angstrom": [10.5, 10.5, 30.0], "elements": "O Si Si O O Si Si O O Si O O Si O O O O O Si O O O O O O O O O Si O O Si O O O Si Si O O O Si O O O Si O O Si O O Si Si Si O Si O O O O Si O O Si Si Si O Si Si O O O O Hf Hf O Hf Hf O O O Hf Hf O O O O O O O O O O Hf O O O Hf Hf Hf O O O O O O Hf O Hf O O O O O O O O O Hf Hf Hf O O O Hf O O O Hf O O Hf Hf Hf O O Hf O O Hf O O Hf O Hf O O U La O O La O O O U O O O O U O O La O La O O O O U", "tags": "10001011111010010011000010101010111011110000100001011100011010100010011012111211221212221212222112122111222112121122222121111112121121222211112211111111111111111111111111", "positions_angstrom": [[10.256, 0.168, 9.888], [2.773, 7.508, 6.046], [5.548, 6.995, 6.85], [3.584, 1.217, 7.791], [2.493, 2.177, 10.033], [3.217, 6.475, 8.556], [10.326, 5.047, 10.59], [5.782, 3.998, 12.612], [3.738, 0.425, 12.723], [4.501, 10.044, 11.586], [8.47, 2.397, 9.142], [2.497, 7.604, 7.645], [2.016, 3.099, 11.302], [8.548, 8.969, 5.888], [0.393, 4.509, 6.624], [-0.018, 7.443, 14.324], [6.854, 7.806, 7.362], [10.115, 5.268, 8.988], [3.763, 1.409, 9.385], [4.295, 8.483, 11.68], [9.142, 8.653, 8.458], [6.147, 5.694, 6.088], [2.276, 0.732, 5.658], [8.913, 0.657, 7.425], [1.334, 4.439, 10.752], [10.33, 0.14, 5.281], [0.622, 9.945, 12.51], [8.212, 4.478, 7.332], [10.275, 9.635, 11.201], [4.796, 1.503, 5.508], [9.439, 3.734, 11.189], [2.027, 4.667, 6.578], [2.941, 6.853, 10.104], [7.736, 1.734, 11.576], [5.126, 2.22, 9.794], [0.05, 9.358, 8.879], [5.587, 3.75, 9.526], [3.09, 8.403, 20.806], [3.986, -0.02, 10.107], [2.01, 7.563, 12.587], [6.69, 4.342, 6.789], [7.545, 0.778, 5.165], [4.416, 7.71, 5.894], [2.776, 3.269, 6.168], [7.506, 0.13, 11.191], [5.593, 3.934, 7.931], [2.401, 5.958, 5.61], [9.656, 5.201, 7.44], [9.346, 6.672, 6.829], [6.075, 3.173, 20.449], [8.824, 0.057, 5.893], [4.443, 4.596, 11.925], [1.547, 6.925, 14.052], [0.476, 8.478, 10.217], [1.202, 10.078, 5.986], [2.55, 5.073, 8.066], [4.798, 6.534, 8.21], [9.891, 6.146, 11.62], [4.56, 4.705, 10.293], [6.364, 1.635, 5.922], [6.994, 4.033, 10.264], [6.475, 1.238, 7.504], [8.175, 2.991, 10.601], [3.366, 1.736, 6.275], [7.773, 1.135, 8.487], [0.888, 9.844, 7.576], [3.264, 7.236, 11.653], [8.456, 7.984, 7.154], [6.737, 3.186, 5.677], [4.088, 6.056, 12.416], [7.33, 0.058, 9.597], [1.851, 8.677, 5.392], [4.436, 9.822, 20.291], [4.586, 2.979, 24.42], [8.046, 7.765, 19.088], [7.933, 9.147, 20.591], [1.335, 4.398, 20.636], [2.835, 1.83, 24.844], [0.681, 2.598, 20.574], [5.871, 5.476, 16.9], [2.833, 10.896, 23.317], [6.338, 10.895, 23.315], [9.844, 10.566, 21.214], [4.586, 4.232, 22.839], [9.863, 2.412, 17.852], [6.338, 9.522, 24.785], [9.836, 9.521, 24.797], [8.097, 9.484, 22.834], [7.598, 7.64, 15.796], [2.834, 7.083, 24.846], [6.367, 10.78, 21.1], [4.586, 1.507, 23.03], [9.833, 5.641, 23.321], [8.085, 6.76, 23.026], [6.337, 1.83, 24.844], [4.109, 0.934, 16.631], [10.111, 1.322, 19.653], [4.585, 8.229, 24.417], [0.995, 3.694, 17.203], [1.078, 9.483, 22.834], [8.088, 4.234, 22.837], [0.684, 4.987, 18.785], [9.548, 6.803, 17.277], [6.296, 5.676, 21.228], [1.085, 1.51, 23.028], [2.832, 5.643, 23.324], [4.584, 6.757, 23.031], [7.796, 4.33, 20.733], [2.811, 5.71, 21.286], [6.337, 4.271, 24.792], [3.136, 11.151, 21.235], [8.088, 1.51, 23.025], [8.235, 10.539, 19.138], [5.844, 8.366, 20.479], [1.085, 4.232, 22.841], [2.832, 9.522, 24.785], [6.336, 7.082, 24.844], [8.088, 2.977, 24.419], [6.336, 5.644, 23.321], [1.844, 0.715, 13.318], [4.587, 9.482, 22.834], [4.78, 1.293, 19.329], [6.437, 0.816, 14.685], [4.266, 2.426, 20.97], [1.091, 10.464, 19.222], [9.72, 8.087, 20.932], [9.795, 5.306, 21.082], [8.087, 8.229, 24.417], [6.08, 10.344, 11.881], [9.831, 4.269, 24.795], [1.055, 9.061, 20.668], [4.549, 6.716, 20.681], [1.082, 8.23, 24.418], [1.034, 7.603, 19.269], [9.832, 7.078, 24.846], [9.836, 10.891, 23.319], [9.836, 1.826, 24.846], [1.083, 6.758, 23.03], [9.784, 6.663, 19.438], [10.445, 3.361, 15.5], [2.629, 4.71, 16.779], [6.874, 1.53, 19.381], [2.836, 4.272, 24.796], [1.085, 2.976, 24.423], [9.024, 0.689, 15.82], [3.105, 3.53, 19.973], [8.571, 2.519, 16.15], [4.415, 3.419, 17.445], [4.997, 3.061, 15.075], [3.341, 3.448, 12.196], [9.642, 8.833, 15.844], [8.267, 4.49, 16.168], [8.146, 5.171, 18.947], [3.755, 9.355, 18.368], [2.532, 10.623, 17.164], [2.156, 2.208, 17.672], [8.451, 2.511, 20.202], [4.301, 6.138, 18.898], [1.63, 0.608, 15.198], [5.972, 2.228, 13.667], [1.125, 2.259, 12.348], [6.875, 2.324, 17.531], [2.641, 6.977, 17.522], [7.877, 2.95, 14.1], [9.646, 5.105, 13.729], [1.307, 5.331, 13.863], [8.692, 9.663, 11.702], [1.293, 9.16, 16.979], [2.501, 7.396, 15.242], [7.53, 6.311, 17.241]]}, "run_times": ["melt and quench of 2 cells with the learned potential PET-MAD, 64 runs (170 atoms): 2,102 to 7,234 s each on 4 vCPUs (AMD EPYC, Intel Xeon).", "r²SCAN relaxation, 128 runs (170 atoms): 391 to 4,549 s each on 16 vCPUs (AMD EPYC, Intel Xeon).", "HSE06 single point, 4 runs (170 atoms): 601 to 2,364 s each on 16 vCPUs (AMD EPYC, Intel Xeon)."]}